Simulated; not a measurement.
{"formula": "TaB2", "space_group": "I4_1/amd", "property": "phonon-limited electrical resistivity", "method": {"name": "Harmonic phonons and their coupling to the electrons by linear response in r²SCAN, without spin–orbit coupling, and then the Boltzmann equation, whose result our own script scales to the converged plasma energy", "program": "dft", "known_error": "In our tests it gave 0.35 to 1.6 times the measured resistivities of 37 compounds, and typically 0.85 times."}, "notes": ["The mesh of phonons stands for a supercell 13 Å wide. The electrons' smearing of 0.4 eV, with which the phonons were calculated, can hide a weak charge-density wave. For the sums over the Fermi surface, the phonons and their coupling were interpolated onto a much denser mesh.", "The resistivity that is given without an axis is the inverse of the conductivity's mean over directions, the mean free path is a mean too, and the plasma energy a root mean square.", "Spin–orbit coupling is left out, which may matter with Ta.", "In our tests on 20 superconductors, λ in r²SCAN was typically 1.5 times the value inferred from experiment."], "caution": "Some of these results are doubtful; see the notes after them.", "structure": {"origin_choice": 2, "cell": {"a": 3.189, "c": 10.739}, "sites": [["Ta", "4a", 0, 0.75, 0.125], ["B", "8e", 0, 0.25, 0.2917]], "relaxed_in": "r²SCAN", "starting_structure": "a calculated one from the Alexandria database"}, "values": {"resistivity_300K_microohm_cm": 9.1, "resistivity_by_axis_300K_microohm_cm": {"a": 8.9, "c": 9.8}, "resistivity_rise_300K_percent_per_K": 0.44, "resistivity_77K_microohm_cm": 1.1, "resistivity_of_8nm_wire_along_best_of_three_axes_300K_microohm_cm": 16, "current_weighted_mean_free_path_300K_nm": 7.0, "drude_lifetime_300K_fs": 6.7, "electronic_thermal_conductivity_by_wiedemann_franz_300K_W_per_m_K": 80, "plasma_energy_eV": 8.9, "plasma_energy_by_axis_eV": {"a": 9.1, "c": 8.5}, "root_mean_square_fermi_speed_1e6_m_per_s": 0.97, "states_of_both_spins_at_fermi_level_per_eV_per_atom": 0.29, "electron_phonon_coupling_lambda": 0.77, "transport_electron_phonon_coupling": 0.76, "phonon_energy_below_which_half_of_the_transport_coupling_lies_meV": 19, "phonon_energy_below_which_half_of_the_resistivity_at_77K_lies_meV": 17}, "measured": ["Measured on TaB2 (P6/mmm): resistivity 14 μΩ cm.", "Measured on TaB2 (AlB2 type, P6/mmm): resistivity 33 μΩ cm.", "Measured on TaB2 (P6/mmm): resistivity 14 μΩ cm (295 K, handbook value).", "Measured on TaB2 (P6/mmm): resistivity 14 μΩ cm (298 K, probably sintered sample).", "Measured on TaB2 (hexagonal, P6/mmm): resistivity 37 μΩ cm.", "Measured on TaB2 (P6/mmm): resistivity 32.5 μΩ cm (300 K)."], "ground_state": {"method": "r²SCAN", "program": "dft", "energy_above_hull_meV_per_atom": 75, "magnetic_order": "none"}, "notes_on_the_results": {"notes": ["In μΩ cm, the resistivity is 1207 times the transport coupling, λ_tr, over the square of the plasma energy in eV, times 0.82 for how fully 300 K excites the phonons, and times 0.98 for the rest: the current favours the states that scatter least, and the bands change within kT of the Fermi level. The rise with temperature and the value at 77 K are by Ziman's formula, which at 77 K lay 10 to 80% above the full Boltzmann equation in our tests.", "The wire is a square one along a, the best of three directions at right angles, whose walls scatter every electron diffusely. Wires in other directions may differ: in our two tests on cubic metals, they gave up to 7% more in NiAl, and about twice as much in ReO₃.", "The mean free path isn't scaled to the converged plasma energy, and its convergence with the mesh for the Fermi surface wasn't checked. With an eighth of the points on the mesh for the Fermi surface, the resistivity comes out within 1%, and the wire's differs by under 1%. The full mesh's density of states is within 3% of the converged one. The phonons' own mesh wasn't refined. At q = (0.5, 0, 0.5) in the reciprocal axes of the cell that is given, where a distortion would double the primitive cell, the phonons are merely interpolated, so an instability there could be missed.", "The remaining notes are on the crystal's structure and ground state.", "Another structure of this formula, a measured one (COD 1510838) in space group P6/mmm, lies 11 meV per atom below the crystal."]}, "run_times": {"this_property": ["r²SCAN single point, 2 runs (6 atoms): 4 s (147 k-points) and 4 s (1,728 k-points) on 4 vCPUs (AMD EPYC).", "r²SCAN relaxation (6 atoms, 800 k-points, 5 steps): 8 s on 4 vCPUs (AMD EPYC).", "r²SCAN DFPT electron–phonon coupling with its ground state, Boltzmann resistivity and Eliashberg equations (6 atoms, 864 k-points, 32-point q-mesh, 16,384-point fine k- and q-mesh): 77 min on 16 vCPUs (AMD EPYC).", "Together these used 21 vCPU-hours."]}}